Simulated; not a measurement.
{"formula": "Ta3Ag", "space_group": "Cmmm", "property": "Bader charges", "method": {"name": "r²SCAN, with Bader's analysis of the density", "program": "our DFT code", "known_error": "In our tests on over 100 crystals, our DFT code's and VASP's mean charges of an element differed by 0.01 e in the median, and by about 0.3 e at most, in perchlorates, where our DFT code's match a calculation with all the electrons."}, "notes": ["A Bader charge is not an oxidation state: in a salt it's usually smaller, and in an alloy it also counts how the atoms share the space.", "Our own script averages the atoms' charges, and gives any maximum of the density on a bond between two like atoms of a non-metal or metalloid to those atoms.", "Electrons between the atoms, as in an electride, count as an atom's unless the density has a maximum there.", "The values leave out spin–orbit coupling."], "structure": {"cell": {"a": 3.395, "b": 4.46, "c": 9.379}, "sites": [["Ta", "2a", 0, 0, 0], ["Ta", "4l", 0, 0.5, 0.2467], ["Ag", "2d", 0, 0, 0.5]], "relaxed_in": "r²SCAN", "starting_structure": "a calculated one from the Alexandria database"}, "values": {"mean_charges_e": {"Ta": 0.19, "Ag": -0.56}, "mean_basin_volumes_Å3": {"Ta": 17.5, "Ag": 18.6}}, "ground_state": {"method": "r²SCAN", "program": "our DFT code", "energy_above_hull_meV_per_atom": 125, "magnetic_order": "none"}, "run_times": {"this_property": ["Our DFT code, r²SCAN single point with Bader charges (4 atoms, 3,072 k-points): 26 s on 4 vCPUs (Intel Xeon)."]}}